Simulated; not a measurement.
{"formula": "Pr2MgNi2", "space_group": "P4/mbm", "property": "orbital make-up of the electronic states", "method": {"name": "r²SCAN, with Löwdin's projections of the states", "program": "our DFT code", "known_error": "In our tests on 61 crystals, our DFT code and VASP agreed within 0.05 eV on a centre and 1 point on a share nine times in ten, but another choice of orbitals often changes a share by 10 to 60% of itself, and typically moves a centre by 0.1 eV, or by 0.3 for an early metal's d and 0.7 for a metal's p."}, "notes": ["Our DFT code projects the states on free atoms' orbitals, made orthogonal by Löwdin's method, and our own script averages over energy, so counts and shares are approximate.", "A shell's centre is the mean energy of the middle 80% of its filled states, over all its element's atoms, and its marks are the means around their 10% and 90% points. Its count includes its share of the bonds, so a formally empty shell has one too.", "Energies are from the Fermi level, and states are counted down to −12 eV, or −17 for Pr 5d. A shell may have gaps between its marks, so its centre is a mean and needn't be a level. Weight in a distant band can pull a mark far out, and the centre too.", "Densities of states are of both spins, and are converged to about 5%, except beside narrow peaks and in dips. Those at the Fermi level are averaged over about 0.1 eV, so beside a steep edge they take in its tail.", "The rest of the states lies in shells that aren't named, such as most elements' outer s, or in no orbital, as between the atoms. Most metals' empty p shells aren't projected on, so their neighbours' counts and shares take in part of that weight.", "The d shell of Pr is wide enough to take in part of the neighbours' states, so its weight in the filled states and at the Fermi level can be too high.", "The remaining notes are on the crystal's structure and ground state.", "Pr is calculated as trivalent, with its 4f electrons held in the core, so their moment and levels are left out. Its PAW file is pslibrary's, regenerated with an added f projector that was set by agreement with VASP."], "structure": {"cell": {"a": 7.547, "c": 3.893}, "sites": [["Pr", "4g", 0.1764, 0.6764, 0], ["Mg", "2b", 0, 0, 0.5], ["Ni", "4h", 0.3845, 0.8845, 0.5]], "relaxed_in": "r²SCAN", "starting_structure": "a calculated one from the Materials Project"}, "values": {"filled_shells": {"Pr 5d": {"electrons_per_atom": 2.6, "centre_eV": -1.92, "lower_mark_eV": -3.5, "upper_mark_eV": -0.3}, "Ni 3d": {"electrons_per_atom": 8.9, "centre_eV": -1.66, "lower_mark_eV": -2.4, "upper_mark_eV": -0.9}}, "states_at_the_fermi_level_per_eV_per_atom": 0.66, "mean_states_per_eV_per_atom_in_ranges_from_the_fermi_level": {"−1.5 to 0 eV": 1.33, "−0.3 to 0 eV": 0.67, "0 to 0.3 eV": 0.72, "0 to 1.5 eV": 0.83}, "shares_at_the_fermi_level_percent": {"Pr 5d": 55, "Ni 3d": 24, "the rest": 22}, "states_at_the_fermi_level_per_eV_per_atom_of_its_element": {"Pr 5d": 0.91, "Ni 3d": 0.39}}, "ground_state": {"method": "r²SCAN", "program": "our DFT code", "energy_above_hull_meV_per_atom": 0, "magnetic_order_without_4f_moments": "none"}, "notes_on_the_results": {"notes": ["Within 1.5 eV of the Fermi level the density of states, per eV and atom and averaged over about 0.1 eV, is highest (3.27) at −1.20 eV. It stays above half of that from −2.43 to −1.07 eV, which reaches beyond those 1.5 eV. Within 1.5 eV of the Fermi level it is lowest (0.58) at −0.45 eV."]}, "run_times": {"this_property": ["Our DFT code, r²SCAN single point with density of states (10 atoms, 225 k-points, 1,377-point k-mesh for the density of states): 30 s on 16 vCPUs (AMD EPYC)."]}}